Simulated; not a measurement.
{"material": "amorphous Ca₀.₅P₀.₅O₁.₅N₀.₁₇ on Ge", "family": "amorphous insulators on silicon, germanium and other cubic channels", "design": {"channel": "Ge", "host": "Ca", "guest": "P", "share": 0.5, "nitrogen": 0.1}, "what": "one periodic stack of amorphous Ca₀.₅P₀.₅O₁.₅N₀.₁₇ and Ge(001), with two interfaces", "formula": "Ca26Ge88N10O92P26", "method": "A stack is periodic, with two abrupt interfaces on Ge(001), and has no native oxide, interlayer, hydrogen or fixed charge. The insulator has just enough extra anions to take the electrons of the faces' cut bonds. The insulator was melted and quenched between the faces by the learned potential PET-MAD, with every mass set to 25 u, under restraints that keep the channel whole, its back bonds free of anions, the anions apart and the film unpolarised. Then r²SCAN relaxed it for up to about eight steps at one k-point, with the channel's inner planes held, and lined up the two sides by the potentials at their atoms. The insulator's edges are medians over 6 cells of the glass alone, which PET-MAD quenched and r²SCAN relaxed. They are from PBE0 with 1/ε∞ of exact exchange, in one snapshot of PET-MAD's zero-point and 300 K vibrations. The channel's edges are HSE06's at r²SCAN's lattice, with the valence edge raised as spin–orbit coupling raises r²SCAN's. The code is our DFT code, but for the channel's lattice and spin–orbit shift and the glass's ε∞, which are VASP's.", "check_against_measurements": {"summary": "This method failed its check, against internal photoemission from one group on 12 channels and photoemission from seven groups on silicon. Between channels, a change in the insulator's conduction edge over the channel's valence edge was 0.68 eV off (root mean square), where 0.5 was allowed and predicting no change gives 0.70. A change of insulator was 0.69 eV off for electrons, against 0.64, and 0.87 for holes, against 0.92. Without silica, both were about twice as far off as predicting no change. Against internal photoemission, the conduction edges of insulators other than silica lay 0.5 eV too low on silicon, on average, and 0.5 eV too high on germanium. Barriers for holes were 0.7 eV too high on average, and Al₂O₃'s and HfO₂'s on silicon 0.9 to 2.3 eV too high. Nine of the alloy channels weren't compared, SiGe among them. The channel's gap, which the barrier for electrons subtracts, is unchecked, as are the density, the permittivity and the bonds.", "properties": {}}, "caveats": ["The potential feels no long-range field, and it sets where the ions near the interface end up, and so the interface's dipole. Melting eight pairs again in r²SCAN moved their mean barriers by up to 0.7 eV, and the standard errors leave that out.", "A stack has a gap if r²SCAN gives it over 0.3 eV at its one k-point. The others are averaged in, and the mean is unsound if they are the majority.", "By our own rule, a cell is partly crystallised if its cations' strongest Bragg peak is over half a perfect crystal's. Glassy ones have 0.15 to 0.4 of it, and some lie between.", "The hybrid's gaps of these glasses can miss those of real films by about 2 eV either way. Silica's is 9.9 eV against a measured 8.9 (Afanas'ev and Stesmans, 2000)."], "this_stack": {"electron_barrier_ev": 4.096, "hole_barrier_ev": 2.951, "r2scan_gap_at_one_k_point_ev": 0.305}, "mean_of_all_stacks": {"electron_barrier_ev": 4.01, "hole_barrier_ev": 3.037, "percent_with_a_gap": 50.0}, "partly_crystallised": false, "strongest_bragg_peak_of_the_cations": 0.206, "mean_atom_of_the_channel_faces": {"bonds_to_insulator_anions": 1.75, "bonds_to_insulator_cations": 0.0, "bonds_along_the_face": 0.125, "share_with_under_four_bonds": 0.125}, "largest_force_left_ev_angstrom": 0.174, "quench_ps": 13.8, "structure_from_learned_potential": {"lattice_angstrom": [[11.361, 0.0, 0.0], [0.0, 11.361, 0.0], [0.0, 0.0, 34.558]], "sites_fractional": [["Ge", 0.9986, 0.0053, 0.4161], ["Ge", 0.2145, 0.2225, 0.4201], ["Ge", 0.9868, 0.4877, 0.4102], ["Ge", 0.2523, 0.7393, 0.4043], ["Ge", 0.5061, 0.0065, 0.404], ["Ge", 0.7735, 0.2742, 0.4114], ["Ge", 0.521, 0.5078, 0.4082], ["Ge", 0.7996, 0.8137, 0.4134], ["Ge", 0.1293, 0.3697, 0.3725], ["Ge", 0.3602, 0.1318, 0.3718], ["Ge", 0.1223, 0.8842, 0.3711], ["Ge", 0.3828, 0.6159, 0.3662], ["Ge", 0.6389, 0.3788, 0.3674], ["Ge", 0.8766, 0.1225, 0.371], ["Ge", 0.6352, 0.8699, 0.3687], ["Ge", 0.8699, 0.6374, 0.3741], ["Ge", 0.0008, 0.2504, 0.3301], ["Ge", 0.25, 0.0015, 0.3289], ["Ge", 0.0013, 0.7504, 0.3305], ["Ge", 0.2482, 0.4954, 0.329], ["Ge", 0.4994, 0.2519, 0.3308], ["Ge", 0.7505, 0.0033, 0.3285], ["Ge", 0.5026, 0.7504, 0.3284], ["Ge", 0.757, 0.5087, 0.3285], ["Ge", 0.125, 0.125, 0.2877], ["Ge", 0.375, 0.375, 0.2877], ["Ge", 0.125, 0.625, 0.2877], ["Ge", 0.375, 0.875, 0.2877], ["Ge", 0.625, 0.125, 0.2877], ["Ge", 0.875, 0.375, 0.2877], ["Ge", 0.625, 0.625, 0.2877], ["Ge", 0.875, 0.875, 0.2877], ["Ge", 0.0, 0.0, 0.2466], ["Ge", 0.25, 0.25, 0.2466], ["Ge", 0.0, 0.5, 0.2466], ["Ge", 0.25, 0.75, 0.2466], ["Ge", 0.5, 0.0, 0.2466], ["Ge", 0.75, 0.25, 0.2466], ["Ge", 0.5, 0.5, 0.2466], ["Ge", 0.75, 0.75, 0.2466], ["Ge", 0.125, 0.375, 0.2055], ["Ge", 0.375, 0.125, 0.2055], ["Ge", 0.125, 0.875, 0.2055], ["Ge", 0.375, 0.625, 0.2055], ["Ge", 0.625, 0.375, 0.2055], ["Ge", 0.875, 0.125, 0.2055], ["Ge", 0.625, 0.875, 0.2055], ["Ge", 0.875, 0.625, 0.2055], ["Ge", 0.0, 0.25, 0.1644], ["Ge", 0.25, 0.0, 0.1644], ["Ge", 0.0, 0.75, 0.1644], ["Ge", 0.25, 0.5, 0.1644], ["Ge", 0.5, 0.25, 0.1644], ["Ge", 0.75, 0.0, 0.1644], ["Ge", 0.5, 0.75, 0.1644], ["Ge", 0.75, 0.5, 0.1644], ["Ge", 0.125, 0.125, 0.1233], ["Ge", 0.375, 0.375, 0.1233], ["Ge", 0.125, 0.625, 0.1233], ["Ge", 0.375, 0.875, 0.1233], ["Ge", 0.625, 0.125, 0.1233], ["Ge", 0.875, 0.375, 0.1233], ["Ge", 0.625, 0.625, 0.1233], ["Ge", 0.875, 0.875, 0.1233], ["Ge", 0.9907, 0.01, 0.0846], ["Ge", 0.2552, 0.2465, 0.0807], ["Ge", 0.9979, 0.5032, 0.0787], ["Ge", 0.2492, 0.7483, 0.0817], ["Ge", 0.502, 0.9942, 0.0814], ["Ge", 0.7509, 0.2574, 0.0801], ["Ge", 0.5036, 0.4954, 0.0819], ["Ge", 0.7496, 0.7522, 0.0821], ["Ge", 0.1299, 0.3725, 0.0396], ["Ge", 0.3786, 0.1123, 0.0385], ["Ge", 0.1005, 0.8718, 0.0473], ["Ge", 0.3935, 0.6338, 0.0421], ["Ge", 0.6277, 0.3792, 0.0363], ["Ge", 0.8762, 0.1308, 0.0392], ["Ge", 0.6244, 0.8697, 0.0391], ["Ge", 0.8668, 0.6355, 0.0366], ["Ge", 0.0434, 0.2134, 0.9986], ["Ge", 0.2283, 0.9811, 0.006], ["Ge", 0.9455, 0.8115, 0.9977], ["Ge", 0.2605, 0.5126, 0.0042], ["Ge", 0.5331, 0.2118, 0.9992], ["Ge", 0.737, 0.013, 0.0013], ["Ge", 0.5482, 0.7064, 0.9966], ["Ge", 0.7096, 0.551, 0.9963], ["O", 0.0275, 0.3203, 0.5477], ["O", 0.0995, 0.0663, 0.7087], ["Ca", 0.3957, 0.8038, 0.9048], ["O", 0.4128, 0.5718, 0.6356], ["Ca", 0.8976, 0.62, 0.905], ["O", 0.3908, 0.2532, 0.7799], ["O", 0.6004, 0.5447, 0.7101], ["P", 0.6168, 0.17, 0.4663], ["O", 0.0645, 0.2762, 0.9516], ["O", 0.7291, 0.0307, 0.7707], ["O", 0.2139, 0.7176, 0.9152], ["P", 0.3824, 0.3591, 0.9329], ["O", 0.6946, 0.3792, 0.881], ["O", 0.4333, 0.3846, 0.4281], ["N", 0.2966, 0.9702, 0.7924], ["O", 0.0939, 0.1295, 0.431], ["O", 0.319, 0.9505, 0.6037], ["P", 0.7083, 0.3252, 0.8408], ["O", 0.5853, 0.2731, 0.7392], ["O", 0.9298, 0.0283, 0.8019], ["Ca", 0.2063, 0.9359, 0.6682], ["O", 0.5069, 0.1672, 0.884], ["P", 0.8173, 0.1029, 0.6462], ["O", 0.9568, 0.367, 0.6152], ["O", 0.4846, 0.6756, 0.8612], ["Ca", 0.4104, 0.3379, 0.8451], ["O", 0.8529, 0.2789, 0.9381], ["O", 0.6181, 0.6779, 0.5104], ["O", 0.7788, 0.9982, 0.6718], ["Ca", 0.6827, 0.799, 0.7595], ["O", 0.4792, 0.9544, 0.869], ["O", 0.769, 0.5611, 0.4694], ["P", 0.9992, 0.1557, 0.7034], ["N", 0.8337, 0.0707, 0.6016], ["P", 0.7271, 0.5666, 0.695], ["O", 0.3233, 0.4417, 0.9633], ["O", 0.9783, 0.0022, 0.9125], ["N", 0.5554, 0.6094, 0.4448], ["O", 0.5661, 0.9215, 0.7135], ["N", 0.3923, 0.4031, 0.7198], ["O", 0.3734, 0.5281, 0.8202], ["Ca", 0.979, 0.8864, 0.8505], ["O", 0.4898, 0.2259, 0.476], ["P", 0.8614, 0.0096, 0.7642], ["Ca", 0.8497, 0.4015, 0.4932], ["O", 0.1542, 0.6327, 0.426], ["O", 0.3346, 0.766, 0.4483], ["Ca", 0.6052, 0.5627, 0.9013], ["Ca", 0.6233, 0.8854, 0.5138], ["O", 0.3641, 0.0127, 0.7058], ["P", 0.8441, 0.9401, 0.5814], ["O", 0.9845, 0.4497, 0.9147], ["O", 0.1819, 0.0602, 0.5534], ["P", 0.3961, 0.3309, 0.4682], ["Ca", 0.1514, 0.1203, 0.9131], ["O", 0.5204, 0.9038, 0.7949], ["N", 0.2677, 0.2778, 0.4652], ["O", 0.4059, 0.4169, 0.5012], ["Ca", 0.4189, 0.6238, 0.5024], ["Ca", 0.4048, 0.6066, 0.6978], ["O", 0.7716, 0.8323, 0.8259], ["P", 0.6671, 0.6453, 0.4708], ["O", 0.209, 0.5762, 0.4955], ["O", 0.4789, 0.2859, 0.9554], ["O", 0.8124, 0.4941, 0.7211], ["O", 0.8652, 0.8195, 0.9046], ["O", 0.7161, 0.7736, 0.4567], ["N", 0.9446, 0.1519, 0.6615], ["P", 0.445, 0.6397, 0.8206], ["O", 0.6029, 0.1181, 0.4233], ["O", 0.1997, 0.5998, 0.6962], ["O", 0.3292, 0.1166, 0.8502], ["O", 0.749, 0.7004, 0.6998], ["O", 0.8795, 0.8942, 0.7437], ["O", 0.4486, 0.4348, 0.904], ["Ca", 0.6627, 0.9958, 0.8396], ["O", 0.1717, 0.8422, 0.563], ["P", 0.9639, 0.4146, 0.5735], ["P", 0.2314, 0.0446, 0.8253], ["O", 0.468, 0.9415, 0.4499], ["O", 0.8925, 0.8456, 0.6102], ["P", 0.4188, 0.5003, 0.597], ["Ca", 0.8881, 0.8242, 0.6785], ["Ca", 0.0872, 0.9301, 0.5083], ["Ca", 0.215, 0.4103, 0.5364], ["Ca", 0.6871, 0.4837, 0.7736], ["O", 0.2939, 0.2832, 0.9122], ["O", 0.7482, 0.5572, 0.9479], ["O", 0.812, 0.373, 0.8163], ["Ca", 0.0216, 0.1533, 0.5908], ["O", 0.3437, 0.0343, 0.918], ["O", 0.4062, 0.6023, 0.566], ["O", 0.7565, 0.0108, 0.9074], ["O", 0.089, 0.7979, 0.6961], ["O", 0.1089, 0.9893, 0.616], ["O", 0.4056, 0.8151, 0.6747], ["O", 0.0393, 0.2777, 0.7157], ["Ca", 0.6858, 0.2029, 0.9168], ["O", 0.2545, 0.9584, 0.4718], ["O", 0.5357, 0.4359, 0.5938], ["N", 0.368, 0.2977, 0.7059], ["O", 0.7358, 0.1911, 0.846], ["O", 0.594, 0.3523, 0.818], ["N", 0.8474, 0.9223, 0.9717], ["O", 0.0573, 0.7371, 0.4832], ["O", 0.9415, 0.6962, 0.8399], ["Ca", 0.9583, 0.4404, 0.6781], ["Ca", 0.7098, 0.3791, 0.6124], ["O", 0.3547, 0.755, 0.8104], ["Ca", 0.659, 0.1032, 0.7111], ["O", 0.1607, 0.1422, 0.8059], ["O", 0.1782, 0.6365, 0.9836], ["O", 0.893, 0.3703, 0.4256], ["Ca", 0.3675, 0.7547, 0.6073], ["O", 0.2451, 0.8525, 0.9704], ["O", 0.3134, 0.4185, 0.5911], ["O", 0.0354, 0.5282, 0.5685], ["P", 0.8617, 0.9412, 0.923], ["P", 0.437, 0.8996, 0.7073], ["O", 0.7534, 0.5225, 0.6538], ["N", 0.7179, 0.2653, 0.4609], ["O", 0.0061, 0.2492, 0.8841], ["O", 0.387, 0.8248, 0.7443], ["P", 0.1113, 0.6236, 0.4703], ["O", 0.7244, 0.2021, 0.6524], ["O", 0.5121, 0.7172, 0.9478], ["O", 0.19, 0.7337, 0.6368], ["O", 0.7855, 0.6487, 0.7887], ["O", 0.726, 0.8989, 0.5658], ["O", 0.0184, 0.5211, 0.4625], ["O", 0.8963, 0.1204, 0.736], ["O", 0.0088, 0.6301, 0.658], ["N", 0.6382, 0.1139, 0.9776], ["P", 0.1249, 0.6858, 0.6737], ["P", 0.9666, 0.3199, 0.9204], ["O", 0.934, 0.9582, 0.5483], ["O", 0.4148, 0.8395, 0.5096], ["O", 0.1618, 0.9761, 0.8551], ["Ca", 0.036, 0.716, 0.5922], ["Ca", 0.2468, 0.1358, 0.7452], ["P", 0.8097, 0.6995, 0.8288], ["P", 0.1995, 0.9624, 0.5834], ["P", 0.4206, 0.0663, 0.8838], ["Ca", 0.9461, 0.2216, 0.8237], ["O", 0.5379, 0.6433, 0.789], ["O", 0.141, 0.092, 0.9824], ["O", 0.7439, 0.6325, 0.8607], ["O", 0.0373, 0.7712, 0.9555], ["P", 0.3941, 0.8705, 0.7887], ["O", 0.6361, 0.0757, 0.4955], ["P", 0.1721, 0.7429, 0.9553], ["P", 0.3617, 0.8831, 0.4721], ["P", 0.4573, 0.2978, 0.7453], ["O", 0.8357, 0.4267, 0.5586]]}, "structure_after_r2scan": {"lattice_angstrom": [[11.361, 0.0, 0.0], [0.0, 11.361, 0.0], [0.0, 0.0, 34.558]], "sites_fractional": [["Ge", 0.0046, 0.0158, 0.4241], ["Ge", 0.2229, 0.2303, 0.4185], ["Ge", 0.9819, 0.486, 0.4084], ["Ge", 0.2468, 0.7428, 0.4035], ["Ge", 0.5037, 0.0027, 0.4044], ["Ge", 0.7705, 0.2716, 0.411], ["Ge", 0.5216, 0.5093, 0.4089], ["Ge", 0.8027, 0.8151, 0.4165], ["Ge", 0.1296, 0.372, 0.3715], ["Ge", 0.3619, 0.1297, 0.3713], ["Ge", 0.1135, 0.8909, 0.372], ["Ge", 0.3808, 0.617, 0.3667], ["Ge", 0.6359, 0.3796, 0.3666], ["Ge", 0.8775, 0.1174, 0.3717], ["Ge", 0.6348, 0.865, 0.3703], ["Ge", 0.8649, 0.6394, 0.3741], ["Ge", 0.999, 0.2484, 0.331], ["Ge", 0.2477, 0.9994, 0.3294], ["Ge", 0.0015, 0.7497, 0.3308], ["Ge", 0.2484, 0.4966, 0.3287], ["Ge", 0.4993, 0.2504, 0.3306], ["Ge", 0.7484, 0.0013, 0.3293], ["Ge", 0.5022, 0.7506, 0.3289], ["Ge", 0.7584, 0.5072, 0.3287], ["Ge", 0.125, 0.125, 0.2877], ["Ge", 0.375, 0.375, 0.2877], ["Ge", 0.125, 0.625, 0.2877], ["Ge", 0.375, 0.875, 0.2877], ["Ge", 0.625, 0.125, 0.2877], ["Ge", 0.875, 0.375, 0.2877], ["Ge", 0.625, 0.625, 0.2877], ["Ge", 0.875, 0.875, 0.2877], ["Ge", 0.0, 0.0, 0.2466], ["Ge", 0.25, 0.25, 0.2466], ["Ge", 0.0, 0.5, 0.2466], ["Ge", 0.25, 0.75, 0.2466], ["Ge", 0.5, 0.0, 0.2466], ["Ge", 0.75, 0.25, 0.2466], ["Ge", 0.5, 0.5, 0.2466], ["Ge", 0.75, 0.75, 0.2466], ["Ge", 0.125, 0.375, 0.2055], ["Ge", 0.375, 0.125, 0.2055], ["Ge", 0.125, 0.875, 0.2055], ["Ge", 0.375, 0.625, 0.2055], ["Ge", 0.625, 0.375, 0.2055], ["Ge", 0.875, 0.125, 0.2055], ["Ge", 0.625, 0.875, 0.2055], ["Ge", 0.875, 0.625, 0.2055], ["Ge", 0.0, 0.25, 0.1644], ["Ge", 0.25, 0.0, 0.1644], ["Ge", 0.0, 0.75, 0.1644], ["Ge", 0.25, 0.5, 0.1644], ["Ge", 0.5, 0.25, 0.1644], ["Ge", 0.75, 0.0, 0.1644], ["Ge", 0.5, 0.75, 0.1644], ["Ge", 0.75, 0.5, 0.1644], ["Ge", 0.125, 0.125, 0.1233], ["Ge", 0.375, 0.375, 0.1233], ["Ge", 0.125, 0.625, 0.1233], ["Ge", 0.375, 0.875, 0.1233], ["Ge", 0.625, 0.125, 0.1233], ["Ge", 0.875, 0.375, 0.1233], ["Ge", 0.625, 0.625, 0.1233], ["Ge", 0.875, 0.875, 0.1233], ["Ge", 0.9934, 0.0072, 0.0856], ["Ge", 0.2545, 0.246, 0.0802], ["Ge", 0.9988, 0.5009, 0.0786], ["Ge", 0.2487, 0.7479, 0.083], ["Ge", 0.5001, 0.9948, 0.0812], ["Ge", 0.7518, 0.2559, 0.081], ["Ge", 0.5032, 0.4954, 0.0829], ["Ge", 0.7493, 0.7503, 0.0821], ["Ge", 0.1274, 0.3682, 0.0377], ["Ge", 0.3785, 0.1136, 0.0371], ["Ge", 0.0999, 0.8672, 0.0483], ["Ge", 0.3889, 0.6328, 0.0439], ["Ge", 0.6262, 0.3763, 0.038], ["Ge", 0.8738, 0.1234, 0.0415], ["Ge", 0.6201, 0.8655, 0.0395], ["Ge", 0.8648, 0.6301, 0.0364], ["Ge", 0.0345, 0.2046, 0.9997], ["Ge", 0.2249, 0.9782, 0.0078], ["Ge", 0.9459, 0.807, 0.9993], ["Ge", 0.2618, 0.5091, 0.0066], ["Ge", 0.54, 0.2099, 1.0], ["Ge", 0.7376, 0.007, 0.0033], ["Ge", 0.5428, 0.6993, 0.9977], ["Ge", 0.7029, 0.5454, 0.9978], ["O", 0.0148, 0.3125, 0.5403], ["O", 0.0679, 0.0284, 0.7074], ["Ca", 0.394, 0.7898, 0.9044], ["O", 0.3938, 0.5512, 0.6326], ["Ca", 0.8865, 0.5977, 0.9074], ["O", 0.3592, 0.2291, 0.7794], ["O", 0.5888, 0.5222, 0.7089], ["P", 0.6183, 0.1646, 0.4661], ["O", 0.0193, 0.2413, 0.9503], ["O", 0.7098, 0.0019, 0.7703], ["O", 0.2124, 0.716, 0.9168], ["P", 0.3771, 0.3454, 0.9401], ["O", 0.6316, 0.3517, 0.8704], ["O", 0.4441, 0.3786, 0.4281], ["N", 0.2853, 0.9457, 0.7941], ["O", 0.0976, 0.1446, 0.4265], ["O", 0.3116, 0.9343, 0.6048], ["P", 0.6846, 0.2919, 0.8341], ["O", 0.5333, 0.2269, 0.7287], ["O", 0.9022, 0.0011, 0.8065], ["Ca", 0.1873, 0.9092, 0.668], ["O", 0.4812, 0.1573, 0.886], ["P", 0.8118, 0.1023, 0.6501], ["O", 0.9641, 0.345, 0.6104], ["O", 0.4794, 0.6554, 0.8619], ["Ca", 0.421, 0.3208, 0.8435], ["O", 0.8312, 0.29, 0.9166], ["O", 0.6142, 0.6765, 0.5121], ["O", 0.7847, 0.9922, 0.6752], ["Ca", 0.6726, 0.7716, 0.7601], ["O", 0.4686, 0.9441, 0.8685], ["O", 0.7665, 0.5589, 0.4719], ["P", 0.9858, 0.1357, 0.7095], ["N", 0.8429, 0.0681, 0.6067], ["P", 0.7156, 0.5419, 0.6932], ["O", 0.3582, 0.4431, 0.9723], ["O", 0.9625, 0.9882, 0.9107], ["N", 0.5545, 0.6077, 0.4462], ["O", 0.5478, 0.8932, 0.7118], ["N", 0.3674, 0.3945, 0.7232], ["O", 0.3783, 0.505, 0.8194], ["Ca", 0.9676, 0.8614, 0.8524], ["O", 0.493, 0.2216, 0.4767], ["P", 0.8436, 0.9853, 0.7668], ["Ca", 0.8498, 0.3961, 0.4922], ["O", 0.1444, 0.6394, 0.4249], ["O", 0.3342, 0.7652, 0.447], ["Ca", 0.5886, 0.5338, 0.9021], ["Ca", 0.619, 0.8833, 0.5165], ["O", 0.3445, 0.9896, 0.7069], ["P", 0.842, 0.9401, 0.5844], ["O", 0.9979, 0.4385, 0.9168], ["O", 0.1812, 0.047, 0.553], ["P", 0.403, 0.3285, 0.4681], ["Ca", 0.1386, 0.1037, 0.915], ["O", 0.5094, 0.8805, 0.7945], ["N", 0.2727, 0.2794, 0.4649], ["O", 0.4119, 0.4151, 0.5008], ["Ca", 0.4159, 0.6212, 0.5014], ["Ca", 0.3925, 0.588, 0.6941], ["O", 0.757, 0.8013, 0.828], ["P", 0.6655, 0.6442, 0.4726], ["O", 0.2082, 0.5713, 0.4923], ["O", 0.4951, 0.2843, 0.9551], ["O", 0.8, 0.4668, 0.7189], ["O", 0.8559, 0.7994, 0.9086], ["O", 0.7143, 0.7713, 0.4589], ["N", 0.9216, 0.1754, 0.6711], ["P", 0.4428, 0.6205, 0.8209], ["O", 0.6023, 0.1133, 0.4234], ["O", 0.1897, 0.5758, 0.6942], ["O", 0.3071, 0.0973, 0.8518], ["O", 0.7404, 0.6749, 0.699], ["O", 0.8682, 0.8716, 0.7461], ["O", 0.413, 0.4115, 0.9039], ["Ca", 0.6518, 0.9675, 0.8381], ["O", 0.1594, 0.8314, 0.5654], ["P", 0.9553, 0.3998, 0.5699], ["P", 0.2155, 0.0154, 0.8271], ["O", 0.4594, 0.9467, 0.4511], ["O", 0.887, 0.8389, 0.6113], ["P", 0.4012, 0.4837, 0.5933], ["Ca", 0.8761, 0.8079, 0.6797], ["Ca", 0.0802, 0.9165, 0.5101], ["Ca", 0.2088, 0.3981, 0.5295], ["Ca", 0.6791, 0.4648, 0.7718], ["O", 0.276, 0.2625, 0.9368], ["O", 0.7341, 0.5353, 0.9489], ["O", 0.7966, 0.3472, 0.817], ["Ca", 0.0202, 0.145, 0.5851], ["O", 0.3302, 0.0131, 0.9187], ["O", 0.3895, 0.5889, 0.5636], ["O", 0.7402, 0.9888, 0.91], ["O", 0.0712, 0.7681, 0.6956], ["O", 0.1049, 0.9884, 0.6166], ["O", 0.3811, 0.7932, 0.6749], ["O", 0.0524, 0.2367, 0.7284], ["Ca", 0.6683, 0.1853, 0.9141], ["O", 0.2445, 0.9509, 0.4723], ["O", 0.5186, 0.4205, 0.5902], ["N", 0.3184, 0.3042, 0.7077], ["O", 0.7166, 0.163, 0.8445], ["O", 0.5858, 0.3047, 0.8035], ["N", 0.8458, 0.9149, 0.9736], ["O", 0.0498, 0.7281, 0.485], ["O", 0.9296, 0.6709, 0.8436], ["Ca", 0.9424, 0.4053, 0.6747], ["Ca", 0.6881, 0.3576, 0.6093], ["O", 0.3481, 0.7302, 0.8111], ["Ca", 0.6375, 0.0724, 0.7097], ["O", 0.1368, 0.1062, 0.8076], ["O", 0.1791, 0.6283, 0.9834], ["O", 0.8891, 0.3689, 0.4238], ["Ca", 0.3462, 0.7366, 0.6055], ["O", 0.2451, 0.8456, 0.9737], ["O", 0.2966, 0.4021, 0.5863], ["O", 0.0196, 0.517, 0.5646], ["P", 0.8502, 0.9247, 0.9243], ["P", 0.417, 0.8762, 0.7073], ["O", 0.7391, 0.4976, 0.6519], ["N", 0.7187, 0.2606, 0.4606], ["O", 0.0204, 0.2442, 0.8802], ["O", 0.3716, 0.8015, 0.7448], ["P", 0.1067, 0.6199, 0.469], ["O", 0.7045, 0.1859, 0.6528], ["O", 0.5042, 0.7055, 0.9493], ["O", 0.1714, 0.7134, 0.6358], ["O", 0.7819, 0.6211, 0.7902], ["O", 0.7212, 0.9076, 0.5688], ["O", 0.0166, 0.5156, 0.4606], ["O", 0.8849, 0.1007, 0.7427], ["O", 0.9962, 0.5993, 0.6563], ["N", 0.6461, 0.1131, 0.9788], ["P", 0.1093, 0.6582, 0.6724], ["P", 0.9614, 0.3115, 0.9143], ["O", 0.931, 0.9604, 0.5509], ["O", 0.4086, 0.8367, 0.5094], ["O", 0.1534, 0.9429, 0.8575], ["Ca", 0.02, 0.6991, 0.5913], ["Ca", 0.2147, 0.1041, 0.7466], ["P", 0.7993, 0.6705, 0.8309], ["P", 0.1936, 0.9525, 0.5844], ["P", 0.4028, 0.0506, 0.8842], ["Ca", 0.9388, 0.1993, 0.8224], ["O", 0.5378, 0.6281, 0.79], ["O", 0.1277, 0.0808, 0.9842], ["O", 0.7337, 0.6006, 0.8624], ["O", 0.038, 0.7673, 0.9577], ["P", 0.383, 0.8469, 0.7889], ["O", 0.6387, 0.0702, 0.4951], ["P", 0.1723, 0.7387, 0.957], ["P", 0.3554, 0.8812, 0.472], ["P", 0.4192, 0.2707, 0.7432], ["O", 0.8235, 0.4076, 0.5587]]}, "definitions": "The barrier for holes is the channel's valence edge less the insulator's, and that for electrons is the insulator's conduction edge less the channel's. By our own rule, the glass's valence edge passes over one filled level for every 20 anions, which in oxides usually puts it 0.2 to 0.7 eV under the highest, and with nitrogen can put it further. Its conduction edge passes over up to as many empty levels that are spread over fewer than ten atoms.", "run_times": ["r²SCAN and HSE06 on the channel's crystal in our DFT code (8 atoms): 44 s on 16 vCPUs (Intel Xeon).", "melt, quench and vibrations of the glass with PET-MAD, 6 runs (112 atoms): 1,315 to 1,462 s each on 4 vCPUs (Intel Xeon).", "r²SCAN relaxation of the glass in our DFT code, 6 runs (112 atoms): 296 to 621 s each on 16 vCPUs (AMD EPYC, Intel Xeon).", "levels of the glass in our DFT code, once with HSE06 and twice with dielectric-dependent PBE0, 6 runs (112 atoms): 212 to 486 s each on 16 vCPUs (AMD EPYC).", "melt and quench of the insulator on the channel with PET-MAD, 10 runs (242 atoms): 621 to 2,629 s each on 16 vCPUs (AMD EPYC, Intel Xeon).", "r²SCAN relaxation of the stack in our DFT code, 10 runs (242 atoms): 338 to 1,122 s each on 16 vCPUs (AMD EPYC, Intel Xeon)."]}